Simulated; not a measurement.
{"series": "Mn adatoms on Si(100), with different endings", "what_changes": "the surface's ending", "about": "These values are gathered from the members' own records, and the series may have further members that aren't given here. A pair of members is compared in the methods that have both. The methods disagree on it if two put it in opposite orders, each by more than any stated margin, and it's otherwise too close to tell if one is within that margin. Signs are counted likewise. A percentage is null where the mean size is within the margin. Agreement between methods doesn't show that they're right.", "quantities": [{"quantity": "adsorption energy, in eV", "methods_and_checks": ["Plane-wave PAW in the DFT code. Sites and paths were searched on a learned potential that was corrected to each member's first method, and were converged in every semilocal one, while any hybrid's values are single points. An adsorption energy is from the clean slab and the free atom, and is negative where the atom binds. Against 26 measured adsorption energies of metal atoms, nearly all on metals, r²SCAN+rVV10's median error is 26% (0.53 eV; always guessing the measured median gives 15%), and it binds too strongly in 21. That misses our mark of 10%."], "members": [{"member": "Si(100)-(2×1), with one Cl on each dimer atom", "note": "Its own record lists a doubt, and the adatom is only metastable on the surface. A rearranged structure has an adsorption energy of -2.83 eV in r²SCAN+rVV10.", "r²SCAN+rVV10": -1.647, "rev-vdW-DF2": -1.448, "PBEsol": -2.061, "HSE06+D3(BJ)": -1.456}, {"member": "Si(100)-(2×1), with one H on each dimer atom", "note": "Its own record lists a doubt, and the adatom is only metastable on the surface. A rearranged structure has an adsorption energy of -1.76 eV in r²SCAN+rVV10. The search's lowest site opens no bond of the surface's caps. A separate start, with the atom inside one of the surface's bonds to H, ended with one Si–H bond open, 0.07 eV higher in r²SCAN+rVV10. That is only a local minimum, and other such structures, which can be far lower, weren't sought.", "r²SCAN+rVV10": -1.445, "rev-vdW-DF2": -1.51, "PBEsol": -2.379, "HSE06+D3(BJ)": -0.938}, {"member": "Si(100)-(2×1), with one OH and one H on each dimer, and every OH on the same side of the row", "note": "Its own record lists a doubt, and the adatom is only metastable on the surface. A rearranged structure has an adsorption energy of -1.62 eV in r²SCAN+rVV10. The search's lowest site opens no bond of the surface's caps. A separate start, with the atom inside one of the surface's bonds to H, ended with one O–H bond open, 1.18 eV lower in r²SCAN+rVV10. So any barriers are those of a metastable adatom (though in PBEsol the search's site stays the lower), and the barrier to that reaction wasn't calculated. Any adsorption energy in this series is that of the opened structure in r²SCAN+rVV10 and rev-vdW-DF2, and otherwise the site's.", "r²SCAN+rVV10": -2.527, "rev-vdW-DF2": -2.256, "PBEsol": -2.731}, {"member": "bare Si(100), with buckled dimers (p(2×2))", "note": "Its own record lists a doubt, and the adatom is only metastable on the surface.", "r²SCAN+rVV10": -3.006, "rev-vdW-DF2": -2.834, "PBEsol": -3.614, "HSE06+D3(BJ)": -2.295}], "agreement": {"margin": 0.02, "all methods": {"on_each_member's_sign": {"agree": 4, "disagree": 0}, "on_each_pair's_order": {"agree": 5, "disagree": 1}}, "rev-vdW-DF2 against r²SCAN+rVV10": {"on_each_member's_sign": {"agree": 4, "disagree": 0}, "on_each_pair's_order": {"agree": 5, "disagree": 1}, "mean_difference": 0.144, "mean_absolute_difference_as_percent_of_the_mean_size": 8.2, "mean_absolute_difference_in_changes_between_members_as_percent_of_their_mean_size": 18.6}, "PBEsol against r²SCAN+rVV10": {"on_each_member's_sign": {"agree": 4, "disagree": 0}, "on_each_pair's_order": {"agree": 5, "disagree": 1}, "mean_difference": -0.54, "mean_absolute_difference_as_percent_of_the_mean_size": 25.0, "mean_absolute_difference_in_changes_between_members_as_percent_of_their_mean_size": 42.9}, "HSE06+D3(BJ) against r²SCAN+rVV10": {"on_each_member's_sign": {"agree": 3, "disagree": 0}, "on_each_pair's_order": {"agree": 3, "disagree": 0}, "mean_difference": 0.47, "mean_absolute_difference_as_percent_of_the_mean_size": 23.1, "mean_absolute_difference_in_changes_between_members_as_percent_of_their_mean_size": 33.3}}}]}